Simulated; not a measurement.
{"series": "Responses to fields and strains: HfO2, in a cell of 32 formula units, as a film at +2% strain", "what_changes": "the film's plane", "about": "These values are gathered from the members' own records, and the series may have further members that aren't given here. A pair of members is compared in the methods that have both. The methods disagree on it if two put it in opposite orders, each by more than any stated margin, and it's otherwise too close to tell if one is within that margin. Signs are counted likewise. A percentage is null where the mean size is within the margin. Agreement between methods doesn't show that they're right.", "quantities": [{"quantity": "the polar phase's static permittivity normal to the film", "methods_and_checks": ["DFT, for one domain at 0 K, from structures that the learned potential PET-MAD proposed. Each functional has its own relaxations. Against measurements, the static permittivity of stress-free cells in r²SCAN+rVV10 had errors of −31 to +145% (8 values) in HfO2 and its alloys and −11 to +27% (6 values) in ZrO2 and its alloys."], "members": [{"member": "(001)", "r²SCAN+rVV10": 23.1, "r²SCAN": 24.3, "PBEsol": 24.2, "LDA": 22.4}, {"member": "(111)", "r²SCAN+rVV10": 21.5, "r²SCAN": 22.3, "PBEsol": 22.9, "LDA": 21.6}, {"member": "(011)", "r²SCAN+rVV10": 23.3, "r²SCAN": 24.3, "PBEsol": 24.7, "LDA": 23.2}, {"member": "(101)", "r²SCAN+rVV10": 20.4, "r²SCAN": 21.2, "PBEsol": 21.6, "LDA": 20.3}], "agreement": {"margin": 0.2, "all methods": {"on_each_member's_sign": {"agree": 4, "disagree": 0}, "on_each_pair's_order": {"agree": 5, "disagree": 0, "too_close_to_tell": 1}}, "r²SCAN against r²SCAN+rVV10": {"on_each_member's_sign": {"agree": 4, "disagree": 0}, "on_each_pair's_order": {"agree": 5, "disagree": 0, "too_close_to_tell": 1}, "mean_difference": 0.95, "mean_absolute_difference_as_percent_of_the_mean_size": 4.3, "mean_absolute_difference_in_changes_between_members_as_percent_of_their_mean_size": 13.6}, "PBEsol against r²SCAN+rVV10": {"on_each_member's_sign": {"agree": 4, "disagree": 0}, "on_each_pair's_order": {"agree": 5, "disagree": 0, "too_close_to_tell": 1}, "mean_difference": 1.27, "mean_absolute_difference_as_percent_of_the_mean_size": 5.8, "mean_absolute_difference_in_changes_between_members_as_percent_of_their_mean_size": 10.7}, "LDA against r²SCAN+rVV10": {"on_each_member's_sign": {"agree": 4, "disagree": 0}, "on_each_pair's_order": {"agree": 5, "disagree": 0, "too_close_to_tell": 1}, "mean_difference": -0.2, "mean_absolute_difference_as_percent_of_the_mean_size": 1.1, "mean_absolute_difference_in_changes_between_members_as_percent_of_their_mean_size": 23.3}}}, {"quantity": "the polar phase's e33, in C/m²", "methods_and_checks": ["DFT, for one domain at 0 K, from structures that the learned potential PET-MAD proposed. Each functional has its own relaxations. Signs are for an axis along the polarisation, as counted from the fluorite structure. This quantity wasn't checked against measurements in HfO2 or ZrO2."], "members": [{"member": "(001)", "r²SCAN+rVV10": -2.03, "r²SCAN": -2.03, "PBEsol": -1.98, "LDA": -2.03}, {"member": "(111)", "r²SCAN+rVV10": -1.41, "r²SCAN": -1.45, "PBEsol": -1.36, "LDA": -1.36}, {"member": "(011)", "r²SCAN+rVV10": -1.67, "r²SCAN": -1.73, "PBEsol": -1.6, "LDA": -1.59}, {"member": "(101)", "r²SCAN+rVV10": -1.45, "r²SCAN": -1.49, "PBEsol": -1.4, "LDA": -1.41}], "agreement": {"margin": 0.015, "all methods": {"on_each_member's_sign": {"agree": 4, "disagree": 0}, "on_each_pair's_order": {"agree": 6, "disagree": 0}}, "r²SCAN against r²SCAN+rVV10": {"on_each_member's_sign": {"agree": 4, "disagree": 0}, "on_each_pair's_order": {"agree": 6, "disagree": 0}, "mean_difference": -0.035, "mean_absolute_difference_as_percent_of_the_mean_size": 2.1, "mean_absolute_difference_in_changes_between_members_as_percent_of_their_mean_size": 8.7}, "PBEsol against r²SCAN+rVV10": {"on_each_member's_sign": {"agree": 4, "disagree": 0}, "on_each_pair's_order": {"agree": 6, "disagree": 0}, "mean_difference": 0.055, "mean_absolute_difference_as_percent_of_the_mean_size": 3.4, "mean_absolute_difference_in_changes_between_members_as_percent_of_their_mean_size": 2.9}, "LDA against r²SCAN+rVV10": {"on_each_member's_sign": {"agree": 4, "disagree": 0}, "on_each_pair's_order": {"agree": 6, "disagree": 0}, "mean_difference": 0.0425, "mean_absolute_difference_as_percent_of_the_mean_size": 2.6, "mean_absolute_difference_in_changes_between_members_as_percent_of_their_mean_size": 12.0}}}, {"quantity": "the polar phase's d33 with its plane clamped, in pm/V", "methods_and_checks": ["DFT, for one domain at 0 K, from structures that the learned potential PET-MAD proposed. Each functional has its own relaxations. Signs are for an axis along the polarisation, as counted from the fluorite structure. This quantity wasn't checked against measurements in HfO2 or ZrO2."], "members": [{"member": "(001)", "r²SCAN+rVV10": -5.47, "r²SCAN": -5.44, "PBEsol": -5.57, "LDA": -5.54}, {"member": "(111)", "r²SCAN+rVV10": -1.06, "r²SCAN": -1.33, "PBEsol": -0.92, "LDA": -0.6}, {"member": "(011)", "r²SCAN+rVV10": -2.53, "r²SCAN": -2.67, "PBEsol": -2.49, "LDA": -2.22}, {"member": "(101)", "r²SCAN+rVV10": -2.49, "r²SCAN": -2.86, "PBEsol": -2.49, "LDA": -2.06}], "agreement": {"margin": 0.05, "all methods": {"on_each_member's_sign": {"agree": 4, "disagree": 0}, "on_each_pair's_order": {"agree": 5, "disagree": 1}}, "r²SCAN against r²SCAN+rVV10": {"on_each_member's_sign": {"agree": 4, "disagree": 0}, "on_each_pair's_order": {"agree": 5, "disagree": 0, "too_close_to_tell": 1}, "mean_difference": -0.188, "mean_absolute_difference_as_percent_of_the_mean_size": 7.0, "mean_absolute_difference_in_changes_between_members_as_percent_of_their_mean_size": 10.0}, "PBEsol against r²SCAN+rVV10": {"on_each_member's_sign": {"agree": 4, "disagree": 0}, "on_each_pair's_order": {"agree": 5, "disagree": 0, "too_close_to_tell": 1}, "mean_difference": 0.02, "mean_absolute_difference_as_percent_of_the_mean_size": 2.4, "mean_absolute_difference_in_changes_between_members_as_percent_of_their_mean_size": 5.7}, "LDA against r²SCAN+rVV10": {"on_each_member's_sign": {"agree": 4, "disagree": 0}, "on_each_pair's_order": {"agree": 5, "disagree": 0, "too_close_to_tell": 1}, "mean_difference": 0.282, "mean_absolute_difference_as_percent_of_the_mean_size": 11.0, "mean_absolute_difference_in_changes_between_members_as_percent_of_their_mean_size": 12.9}}}, {"quantity": "the monoclinic phase's static permittivity normal to the film, with its long axis (when stress-free) at about 45° to the film's normal, its twofold axis in the film's plane and the normal within its obtuse angle", "methods_and_checks": ["DFT, for one domain at 0 K, from structures that the learned potential PET-MAD proposed. Each functional has its own relaxations. Against measurements, the static permittivity of stress-free cells in r²SCAN+rVV10 had errors of −31 to +145% (8 values) in HfO2 and its alloys and −11 to +27% (6 values) in ZrO2 and its alloys."], "members": [{"member": "(011)", "r²SCAN+rVV10": 20.8, "r²SCAN": 21.0, "PBEsol": 21.4, "LDA": 20.4}, {"member": "(101)", "r²SCAN+rVV10": 19.8, "r²SCAN": 19.9, "PBEsol": 20.5, "LDA": 19.6}], "agreement": {"margin": 0.2, "all methods": {"on_each_member's_sign": {"agree": 2, "disagree": 0}, "on_each_pair's_order": {"agree": 1, "disagree": 0}}, "r²SCAN against r²SCAN+rVV10": {"on_each_member's_sign": {"agree": 2, "disagree": 0}, "on_each_pair's_order": {"agree": 1, "disagree": 0}, "mean_difference": 0.15, "mean_absolute_difference_as_percent_of_the_mean_size": 0.7, "mean_absolute_difference_in_changes_between_members_as_percent_of_their_mean_size": 10.0}, "PBEsol against r²SCAN+rVV10": {"on_each_member's_sign": {"agree": 2, "disagree": 0}, "on_each_pair's_order": {"agree": 1, "disagree": 0}, "mean_difference": 0.65, "mean_absolute_difference_as_percent_of_the_mean_size": 3.2, "mean_absolute_difference_in_changes_between_members_as_percent_of_their_mean_size": 10.0}, "LDA against r²SCAN+rVV10": {"on_each_member's_sign": {"agree": 2, "disagree": 0}, "on_each_pair's_order": {"agree": 1, "disagree": 0}, "mean_difference": -0.3, "mean_absolute_difference_as_percent_of_the_mean_size": 1.5, "mean_absolute_difference_in_changes_between_members_as_percent_of_their_mean_size": 20.0}}}]}